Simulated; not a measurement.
{"formula": "Sr2MnInS5", "space_group": "Cmc2_1", "property": "relaxed structure and formation energy", "method": {"name": "r²SCAN", "program": "dft", "known_error": "On magnetic metals in our tests, it missed measured formation enthalpies by 0.08 eV per atom and volumes by 2% on average. Its competing phases and elements may have used any of our builds. Put on one zero, their energies agreed within 0.13 meV per atom in nine of ten, but about one magnetic run in fifty ended in another state."}, "notes": ["A learned potential took the relaxation's first steps, and DFT finished it. No distortion of lower symmetry was looked for, except any that an order of spins or orbitals brings, so the crystal may be unstable against one.", "The hull is built from a list of measured and predicted phases of these elements, in the same method. Most of those were relaxed by a learned potential and then loosely by DFT, which in a few left the potential's cell as it was.", "In our tests the cohesive energies of 22 transition metals missed by 0.4 eV per atom on average, and a compound carries its elements' errors in proportion.", "A label such as Sr1 counts that element's sites, in the structure's order.", "Our list of phases has no other structure of this formula, so none was compared.", "r²SCAN can give a metal moments that are too large, or that the real one lacks, and can choose the wrong order."], "caution": "Some of these results are doubtful; see the notes after them.", "values": {"formation_energy_eV_per_atom": -1.502, "energy_above_hull_meV_per_atom": 77, "cohesive_energy_eV_per_atom": 4.17, "band_gap_eV": 0.0, "states_at_fermi_level_per_eV_per_atom": 0.08, "unenhanced_sommerfeld_coefficient_mJ_per_K2_per_mol_of_atoms": 0.2, "density_g_per_cm3": 3.92, "volume_Å3_per_atom": 23.79, "magnetic_order": "antiferromagnetic", "kind_of_order_is_decided_in_this_method": false, "net_moment_μB_per_formula_unit": 0.0, "dimensions_of_bonding": 3, "is_polar": true, "nearest_neighbours_Å": {"In–S": 2.4, "Mn–S": 2.46, "Sr–S": 2.91}, "neighbours": {"Sr1": "6 S at 2.91 to 3.04 Å", "Sr2": "8 S at 3.01 to 3.22 Å", "Mn": "6 S (1 at 2.46, 4 at 2.50 and 1 at 3.07 Å) [MnS₆ octahedron, uneven bonds, angles 77 to 102°]", "In": "4 S (1 at 2.40, 2 at 2.44 and 1 at 2.56 Å) [InS₄, with angles of 98, 104, 105 and 122°]", "S1": "2 In at 2.44 Å (105° apart), 2 Sr at 3.04 and 3.21 Å and 1 Mn at 3.07 Å", "S2": "2 Mn at 2.50 Å (102° apart) and 3 Sr (1 at 3.00 and 2 at 3.18 Å)", "S3": "2 Mn at 2.50 Å, 1 In at 2.56 Å and 1 Sr at 3.22 Å", "S4": "1 Mn at 2.46 Å and 4 Sr (2 at 2.91 and 2 at 3.01 Å)", "S5": "1 In at 2.40 Å and 4 Sr (2 at 2.99 and 2 at 3.09 Å)"}, "shortest_distances_of_other_pairs_Å": {"Mn–In": 3.69, "Sr–Mn": 3.84, "Sr–Sr": 3.87, "Mn–Mn": 3.87, "In–In": 3.87}, "lowest_mixture_of_other_formulas": [{"formula": "SrIn2S4", "space_group": "Fddd", "share_of_atoms": 0.389, "formation_energy_eV_per_atom": -1.293, "structure_is_from": "the Materials Project"}, {"formula": "SrS", "space_group": "Fm-3m", "share_of_atoms": 0.333, "formation_energy_eV_per_atom": -2.464, "structure_is_from": "the Materials Project"}, {"formula": "MnS2", "space_group": "P-3m1", "share_of_atoms": 0.167, "formation_energy_eV_per_atom": -0.782, "structure_is_by_analogy": true}, {"formula": "MnS", "space_group": "F-43m", "share_of_atoms": 0.111, "formation_energy_eV_per_atom": -1.12, "structure_is_from": "the Materials Project"}], "energy_above_that_mixture_meV_per_atom": 77}, "structure": {"cell": {"a": 3.874, "b": 17.686, "c": 12.498}, "sites": [["Sr", "4a", 0, 0.1023, 0], ["Sr", "4a", 0, 0.1298, 0.3513], ["Mn", "4a", 0, 0.2302, 0.624], ["In", "4a", 0, 0.4373, 0.206], ["S", "4a", 0, 0.0583, 0.5876], ["S", "4a", 0, 0.2719, 0.9975], ["S", "4a", 0, 0.2954, 0.2445], ["S", "4a", 0, 0.3658, 0.6676], ["S", "4a", 0, 0.4949, 0.3796]], "relaxed_in": "r²SCAN", "before_relaxation": {"source": "a calculated one from the Alexandria database", "space_group": "Cmc2_1", "cell": {"a": 3.885, "b": 17.778, "c": 12.564}, "sites": [["Sr", "4a", 0, 0.1018, 0], ["Sr", "4a", 0, 0.1301, 0.3523], ["Mn", "4a", 0, 0.2328, 0.622], ["In", "4a", 0, 0.4342, 0.2062], ["S", "4a", 0, 0.0578, 0.5865], ["S", "4a", 0, 0.2702, 0.9953], ["S", "4a", 0, 0.2926, 0.2419], ["S", "4a", 0, 0.3651, 0.6674], ["S", "4a", 0, 0.4946, 0.3788]]}}, "notes_on_the_results": {"notes": ["The states at the Fermi level are averaged over about 0.1 eV. Its bands overlap so little that this average may be what gives it most of them, so they and the Sommerfeld coefficient are only rough.", "Through its 6 S, Sr1 shares a face with 1 Sr, edges with 3 Sr and 2 Mn, and corners with 6 Sr (Sr–S–Sr 124 to 167°), 1 Mn and 4 In. Through its 8 S, Sr2 shares faces with 3 Sr and 1 Mn, edges with 1 Sr and 2 Mn, and corners with 6 Sr, 2 Mn and 5 In. Through its 6 S, Mn shares a face with 1 Sr, edges with 4 Sr, 2 Mn and 2 In, and corners with 3 Sr. Through its 4 S, In shares edges with 2 Mn, and corners with 9 Sr and 2 In (In–S–In 105°).", "The formation energy is relative to fcc Sr (ferromagnetic in r²SCAN, unlike the real metal; the moments lower that metal by about 8 meV per Sr atom), antiferromagnetic δ-Mn (lower in r²SCAN than its usual form), tetragonal In and orthorhombic S₈.", "The MnS in the mixture lies 45 meV per atom below its usual form, which is in space group Fm-3m (COD 9008675).", "The magnetic order is undecided, since the lowest states are too close to rank with confidence.", "In its magnetic order, a distortion shifts atoms by up to 0.04 Å, which is averaged out in the structure that is given. Before that averaging, Mn has 6 S (5 at 2.46 to 2.52 and 1 at 3.07 Å).", "Any gap is under 0.05 eV, as the valence and conduction bands touch or nearly do.", "Its bands, in r²SCAN, touch or overlap only slightly, and that functional can close a real gap."]}, "run_times": {"relaxation_and_ground_state": ["The learned potential PET-OMat, first guess at the structure, which DFT may not use (18 atoms): 9 s on 4 vCPUs (Intel Xeon).", "r²SCAN single point (18 atoms, 24 k-points, spin-polarised): 29 s on 4 vCPUs (AMD EPYC).", "r²SCAN single point, 13 runs (spin-polarised): from 15 s (18 atoms, 160 k-points, light settings) to 1.7 min (36 atoms, 120 k-points) on 16 vCPUs (AMD EPYC), summing to 9.1 min.", "r²SCAN relaxation, 3 runs (spin-polarised): from 36 s (36 atoms, 24 k-points, 5 steps) to 2.2 min (36 atoms, 48 k-points, 6 steps) on 16 vCPUs (AMD EPYC), summing to 3.6 min.", "r²SCAN single point with band energies, 3 runs (36 atoms, 120 k-points, spin-polarised): from 1.9 min (bands at 8 k-points) to 4.0 min (bands at 110 k-points) on 16 vCPUs (AMD EPYC), summing to 8.6 min.", "Together these used 5.7 vCPU-hours."]}}